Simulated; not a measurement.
{"material": "amorphous Al₀.₆Zr₀.₄O₁.₇ on 4H-SiC", "family": "amorphous insulators on GaN and silicon carbide", "design": {"channel": "4H-SiC", "host": "Al", "guest": "Zr", "share": 0.4, "nitrogen": 0}, "what": "one cell of amorphous Al₀.₆Zr₀.₄O₁.₇", "formula": "Al24Zr16O68", "method": "Quenched from the melt with the learned potential PET-MAD, which also gave the vibrations, and relaxed with its cell in r²SCAN (our DFT code). The gap with vibrations is from one snapshot, so its difference from the gap at rest is noisy. A gap is at Γ. It passes over one filled level for every 20 anions, and up to as many empty ones that are spread over fewer than ten atoms. The optical permittivity is from r²SCAN in VASP.", "check_against_measurements": {"summary": "Barriers for holes were compared with 18 photoemission values from three groups, mostly of simple oxides on GaN. A change of insulator within one group's values was 0.63 eV off, against 1.03 eV for predicting no change, but among the metal oxides alone it was hardly better than predicting no change. Barriers for electrons failed the same check (1.6 eV off, no better than no change), and oxynitrides, the interface's own dipole and the other properties are unchecked.", "properties": {"barrier for holes": {"bar": "missed, with an error in a change of 0.63 eV, where 0.5 was allowed and predicting no change gives 1.03", "least_change_taken_as_resolved": "0.65 eV"}}, "failed": {"barrier for electrons": "an error in a change of 1.63 eV, against a bar of 0.50 and 1.60 for predicting no change"}}, "known_limit": "Against 12 measured cases on GaN and SiC, ten of this method's conduction edges were within about 0.8 eV, as often high as low. MgO's was about 3 eV too low, and that of an oxide of Al and Ti 1.5 eV too high. So a change in the barrier for electrons between insulators was no better than predicting none.", "caveats": ["By our own rule, a cell is partly crystallised if its cations' strongest Bragg peak is over half a perfect crystal's. Glassy ones have 0.15 to 0.4 of it, and some lie between.", "The hybrid's gaps of these glasses can miss those of real films by about 2 eV either way. Silica's is 9.9 eV against a measured 8.9 (Afanas'ev and Stesmans, 2000), and MgO's barriers on GaN are 2.3 eV for holes and 0.1 for electrons, against a measured 1.2 and 2.8 (Supardan and colleagues, 2019)."], "quench_ps": 14.4, "partly_crystallised": false, "density_g_cm3": 3.977, "optical_permittivity_zz": 3.393, "gap_ev": {"r2scan": 4.849, "hse06": 5.981, "dielectric_dependent_pbe0": 7.194, "dielectric_dependent_pbe0_with_vibrations": 6.658}, "cations": {"Al": {"anions_around": 4.542, "median_bond_angstrom": 1.811}, "Zr": {"anions_around": 6.5, "median_bond_angstrom": 2.137}}, "largest_force_left_ev_angstrom": 0.053, "structure_from_learned_potential": {"lattice_angstrom": [[11.071, 0.0, 0.0], [0.0, 11.071, 0.0], [0.0, 0.0, 11.071]], "sites_fractional": [["Zr", 0.4476, 0.1339, 0.4274], ["O", 0.628, 0.9193, 0.9982], ["O", 0.0884, 0.5013, 0.5301], ["Zr", 0.2947, 0.8282, 0.3982], ["Al", 0.2495, 0.4532, 0.5466], ["Zr", 0.0494, 0.9818, 0.8228], ["O", 0.006, 0.3854, 0.748], ["Al", 0.378, 0.5405, 0.294], ["Al", 0.3067, 0.8845, 0.9767], ["O", 0.9763, 0.0543, 0.9895], ["Al", 0.6075, 0.5208, 0.7447], ["O", 0.6494, 0.6356, 0.1829], ["O", 0.5776, 0.8622, 0.2205], ["Al", 0.9321, 0.7607, 0.3697], ["Al", 0.2668, 0.1408, 0.9387], ["Al", 0.5599, 0.4348, 0.5055], ["Zr", 0.1054, 0.6817, 0.604], ["O", 0.4065, 0.121, 0.241], ["Al", 0.4836, 0.5379, 0.9951], ["O", 0.4978, 0.6398, 0.7221], ["O", 0.512, 0.4983, 0.3623], ["O", 0.3664, 0.8465, 0.829], ["O", 0.5431, 0.6956, 0.9664], ["Zr", 0.8179, 0.9521, 0.0121], ["O", 0.1814, 0.3143, 0.5998], ["O", 0.7669, 0.007, 0.1807], ["Al", 0.7626, 0.1894, 0.7738], ["O", 0.763, 0.2903, 0.2266], ["O", 0.2944, 0.3823, 0.7963], ["O", 0.102, 0.4798, 0.9454], ["O", 0.926, 0.653, 0.4852], ["O", 0.6132, 0.0889, 0.331], ["O", 0.4015, 0.9655, 0.4487], ["O", 0.6667, 0.5715, 0.5084], ["Zr", 0.5603, 0.0486, 0.8761], ["O", 0.8509, 0.4406, 0.5961], ["O", 0.4069, 0.432, 0.5859], ["O", 0.6047, 0.1753, 0.7491], ["O", 0.1279, 0.2173, 0.8913], ["Al", 0.6541, 0.87, 0.607], ["O", 0.3406, 0.5911, 0.9099], ["O", 0.951, 0.9288, 0.6634], ["O", 0.5821, 0.2844, 0.4427], ["Zr", 0.9081, 0.0487, 0.5331], ["Al", 0.699, 0.2234, 0.3581], ["O", 0.9556, 0.3022, 0.0866], ["O", 0.7248, 0.9959, 0.5346], ["Zr", 0.5505, 0.0387, 0.1524], ["O", 0.6082, 0.3901, 0.6556], ["Al", 0.8908, 0.7943, 0.7373], ["O", 0.7565, 0.5592, 0.7669], ["O", 0.6151, 0.167, 0.0317], ["Al", 0.9987, 0.4533, 0.0663], ["O", 0.2453, 0.5778, 0.6625], ["O", 0.3867, 0.1759, 0.6026], ["Zr", 0.0651, 0.5417, 0.3477], ["O", 0.8713, 0.1893, 0.6596], ["O", 0.0589, 0.1468, 0.5204], ["O", 0.2598, 0.8077, 0.5771], ["O", 0.4019, 0.6977, 0.3292], ["O", 0.264, 0.1768, 0.4153], ["O", 0.2375, 0.771, 0.0581], ["Al", 0.26, 0.8895, 0.7113], ["O", 0.8498, 0.5088, 0.0755], ["O", 0.4168, 0.9888, 0.0275], ["O", 0.7581, 0.0583, 0.8651], ["O", 0.9595, 0.6557, 0.7078], ["O", 0.2093, 0.9304, 0.2786], ["Al", 0.8138, 0.6444, 0.1596], ["Al", 0.3639, 0.5324, 0.7617], ["Al", 0.6261, 0.7723, 0.0871], ["Zr", 0.7268, 0.3362, 0.0487], ["O", 0.5946, 0.8209, 0.468], ["O", 0.2044, 0.9927, 0.9246], ["Al", 0.0541, 0.1786, 0.0542], ["Zr", 0.2148, 0.1031, 0.2583], ["O", 0.1286, 0.8204, 0.7697], ["Al", 0.9231, 0.2534, 0.2701], ["O", 0.2011, 0.0377, 0.6863], ["Al", 0.2173, 0.1589, 0.5744], ["O", 0.4038, 0.1625, 0.8625], ["O", 0.7902, 0.7745, 0.0695], ["O", 0.9844, 0.3743, 0.3604], ["Al", 0.5047, 0.7647, 0.8202], ["Zr", 0.5983, 0.6713, 0.3617], ["O", 0.5037, 0.4539, 0.8475], ["Al", 0.8109, 0.6047, 0.5937], ["O", 0.9128, 0.9186, 0.3937], ["O", 0.8459, 0.1823, 0.4037], ["O", 0.2173, 0.1749, 0.087], ["O", 0.2544, 0.4918, 0.3808], ["O", 0.7706, 0.7516, 0.3301], ["O", 0.112, 0.5063, 0.1693], ["O", 0.578, 0.893, 0.748], ["Zr", 0.2237, 0.5979, 0.0434], ["O", 0.1204, 0.724, 0.4096], ["O", 0.9158, 0.8589, 0.8786], ["O", 0.7633, 0.7627, 0.6477], ["Al", 0.8544, 0.4332, 0.7593], ["Zr", 0.7232, 0.9281, 0.3484], ["Al", 0.139, 0.3669, 0.8306], ["O", 0.3757, 0.5359, 0.1318], ["O", 0.7867, 0.3242, 0.862], ["O", 0.5945, 0.4379, 0.0559], ["Zr", 0.9936, 0.3288, 0.5601], ["O", 0.0365, 0.1484, 0.2248], ["O", 0.953, 0.6599, 0.2438], ["Zr", 0.455, 0.2909, 0.7256]]}, "structure_after_r2scan": {"lattice_angstrom": [[11.291, -0.323, 0.199], [-0.323, 10.932, -0.026], [0.199, -0.026, 10.821]], "sites_fractional": [["Zr", 0.4466, 0.1419, 0.4328], ["O", 0.6231, 0.9227, 0.0041], ["O", 0.0848, 0.4996, 0.527], ["Zr", 0.3016, 0.8292, 0.3907], ["Al", 0.244, 0.4528, 0.538], ["Zr", 0.0561, 0.9807, 0.8275], ["O", 0.9992, 0.3879, 0.7497], ["Al", 0.3726, 0.5313, 0.2885], ["Al", 0.2995, 0.8901, 0.9869], ["O", 0.9712, 0.0627, 0.9869], ["Al", 0.6084, 0.5244, 0.7677], ["O", 0.6315, 0.6254, 0.1604], ["O", 0.5774, 0.8561, 0.2273], ["Al", 0.9088, 0.7546, 0.3588], ["Al", 0.2621, 0.1517, 0.9395], ["Al", 0.5546, 0.4374, 0.5085], ["Zr", 0.1093, 0.6837, 0.6025], ["O", 0.411, 0.1338, 0.2454], ["Al", 0.5303, 0.5328, 0.0399], ["O", 0.5081, 0.632, 0.7145], ["O", 0.5007, 0.492, 0.3611], ["O", 0.3716, 0.8778, 0.8314], ["O", 0.5364, 0.695, 0.97], ["Zr", 0.8115, 0.959, 0.0034], ["O", 0.1753, 0.3207, 0.6259], ["O", 0.7678, 0.0098, 0.1812], ["Al", 0.7529, 0.1871, 0.7686], ["O", 0.7734, 0.2858, 0.2325], ["O", 0.305, 0.3958, 0.8093], ["O", 0.1105, 0.4798, 0.932], ["O", 0.9269, 0.6506, 0.4756], ["O", 0.6129, 0.0862, 0.34], ["O", 0.4093, 0.9682, 0.4528], ["O", 0.6691, 0.5654, 0.4941], ["Zr", 0.5487, 0.0309, 0.8717], ["O", 0.8453, 0.4364, 0.5967], ["O", 0.3999, 0.4394, 0.5862], ["O", 0.5971, 0.1695, 0.7488], ["O", 0.1307, 0.2164, 0.882], ["Al", 0.6548, 0.8551, 0.6131], ["O", 0.3374, 0.6402, 0.8629], ["O", 0.9649, 0.9227, 0.6581], ["O", 0.5885, 0.2871, 0.4493], ["Zr", 0.9089, 0.0416, 0.5342], ["Al", 0.7053, 0.2216, 0.3681], ["O", 0.9627, 0.3069, 0.0889], ["O", 0.7275, 0.9871, 0.5415], ["Zr", 0.5492, 0.0398, 0.1577], ["O", 0.5945, 0.3989, 0.6658], ["Al", 0.8905, 0.7893, 0.7338], ["O", 0.7579, 0.5621, 0.7698], ["O", 0.6216, 0.1603, 0.0328], ["Al", 0.0028, 0.463, 0.0572], ["O", 0.2429, 0.5797, 0.6482], ["O", 0.3801, 0.1869, 0.6114], ["Zr", 0.0644, 0.5473, 0.3396], ["O", 0.8654, 0.1871, 0.6541], ["O", 0.0591, 0.1505, 0.5236], ["O", 0.2615, 0.8154, 0.5766], ["O", 0.4001, 0.6907, 0.3262], ["O", 0.266, 0.1852, 0.4225], ["O", 0.2446, 0.7589, 0.0617], ["Al", 0.2644, 0.8988, 0.7128], ["O", 0.8533, 0.5106, 0.0635], ["O", 0.4173, 0.9828, 0.0429], ["O", 0.7488, 0.051, 0.854], ["O", 0.9618, 0.6545, 0.7078], ["O", 0.2212, 0.9401, 0.2781], ["Al", 0.8098, 0.6464, 0.1483], ["Al", 0.364, 0.5404, 0.7344], ["Al", 0.621, 0.7767, 0.0833], ["Zr", 0.7327, 0.323, 0.0537], ["O", 0.5943, 0.8095, 0.4713], ["O", 0.1989, 0.9978, 0.9474], ["Al", 0.0575, 0.1854, 0.0549], ["Zr", 0.2189, 0.1155, 0.2588], ["O", 0.1359, 0.8228, 0.7796], ["Al", 0.9268, 0.2496, 0.2673], ["O", 0.1998, 0.0426, 0.6926], ["Al", 0.2129, 0.1671, 0.5824], ["O", 0.4032, 0.1595, 0.8731], ["O", 0.7812, 0.7772, 0.0614], ["O", 0.9837, 0.3734, 0.3602], ["Al", 0.4739, 0.747, 0.8282], ["Zr", 0.5888, 0.6659, 0.3554], ["O", 0.5223, 0.4585, 0.8884], ["Al", 0.8057, 0.5974, 0.5841], ["O", 0.9031, 0.9117, 0.3885], ["O", 0.8465, 0.1718, 0.404], ["O", 0.2191, 0.1997, 0.0879], ["O", 0.2474, 0.4749, 0.3716], ["O", 0.7604, 0.7408, 0.309], ["O", 0.1161, 0.5184, 0.1586], ["O", 0.5753, 0.8745, 0.7543], ["Zr", 0.2471, 0.5881, 0.0179], ["O", 0.1429, 0.7129, 0.4073], ["O", 0.9125, 0.8611, 0.8757], ["O", 0.7692, 0.7569, 0.6392], ["Al", 0.8555, 0.4416, 0.7635], ["Zr", 0.7189, 0.9293, 0.3476], ["Al", 0.1428, 0.366, 0.8077], ["O", 0.3837, 0.527, 0.1225], ["O", 0.7814, 0.3232, 0.8589], ["O", 0.6024, 0.4072, 0.0984], ["Zr", 0.9864, 0.3288, 0.561], ["O", 0.0404, 0.1476, 0.2256], ["O", 0.949, 0.6605, 0.2332], ["Zr", 0.4539, 0.2933, 0.7426]]}, "run_times": ["r²SCAN and HSE06 on the channel's crystal in our DFT code (8 atoms): 8 s on 16 vCPUs (Intel Xeon).", "melt, quench and vibrations of the glass with PET-MAD, 6 runs (108 atoms): 985 to 3,198 s each on 4 vCPUs (AMD EPYC, Intel Xeon).", "r²SCAN relaxation of the glass in our DFT code, 6 runs (108 atoms): 69 to 282 s each on 16 vCPUs (AMD EPYC, Intel Xeon).", "levels of the glass in our DFT code, once with HSE06 and twice with dielectric-dependent PBE0, 6 runs (108 atoms): 236 to 320 s each on 16 vCPUs (AMD EPYC).", "melt and quench of the insulator on the channel with PET-MAD, 10 runs (288 atoms): 1,378 to 4,915 s each on 16 vCPUs (AMD EPYC, Intel Xeon).", "r²SCAN relaxation of the stack in our DFT code, 10 runs (384 atoms): 168 to 424 s each on 16 vCPUs (AMD EPYC, Intel Xeon)."]}